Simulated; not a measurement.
{"formula": "Cs3Y(PO4)2", "space_group": "P2_1", "property": "point defect", "of": {"defect": "Y vacancy", "site_is_one_of": [["Y", "2a", 0.1587, 0.1453, 0.6628], ["Y", "2a", 0.3428, 0.79, 0.3361]]}, "method": {"name": "r²SCAN supercell at one k-point, searched from several starting structures in PBEsol, corrected for its size, and set against HSE06's band edges", "program": "VASP 6.6.1, with our DFT code for the band edges and the permittivity, and pydefect 0.10.1 for the correction"}, "notes": ["Charges from +3 to −3 were calculated, in a supercell of 56 atoms whose images lie 10.3 Å apart. There, at one mean-value k-point, away from Γ, VASP relaxed 35 defect structures with PBEsol, and then, with r²SCAN, the best at each charge that the defect held. A relaxation stops, often at its first step in the second functional, once it is predicted to gain under 4 meV more in the first or 8 meV in the second, and that gain is counted. One that runs out of steps may have up to 50 meV left. The size correction (after Kumagai and Oba) uses a static permittivity of 7.4 to 8.8 by axis.", "Only the nearest neighbours are listed, so longer bonds may be left out.", "The remaining notes are on the crystal's structure and ground state.", "The gap in r²SCAN is typically 20 to 30% too narrow, by our tests."], "caution": "Some of these results are doubtful; see the notes after them.", "structure": {"cell": {"a": 10.253, "b": 10.378, "c": 10.591, "beta": 107.64}, "sites": [["Cs", "2a", 0.0099, 0, 0.2952], ["Cs", "2a", 0.0315, 0.35, 0.1659], ["Cs", "2a", 0.2728, 0.0624, 0.0662], ["Cs", "2a", 0.2811, 0.4776, 0.5184], ["Cs", "2a", 0.332, 0.5965, 0.9572], ["Cs", "2a", 0.4768, 0.8974, 0.7207], ["Y", "2a", 0.1587, 0.1453, 0.6628], ["Y", "2a", 0.3428, 0.79, 0.3361], ["P", "2a", 0.0978, 0.6704, 0.1491], ["P", "2a", 0.1334, 0.7984, 0.5762], ["P", "2a", 0.3627, 0.1351, 0.4261], ["P", "2a", 0.3991, 0.2735, 0.8464], ["O", "2a", 0.0119, 0.2486, 0.4992], ["O", "2a", 0.0228, 0.1529, 0.7928], ["O", "2a", 0.0565, 0.616, 0.0089], ["O", "2a", 0.1149, 0.9369, 0.6248], ["O", "2a", 0.1422, 0.8146, 0.1547], ["O", "2a", 0.201, 0.7119, 0.6939], ["O", "2a", 0.2185, 0.8039, 0.4783], ["O", "2a", 0.2282, 0.6024, 0.2411], ["O", "2a", 0.2672, 0.3391, 0.7559], ["O", "2a", 0.2795, 0.1238, 0.5238], ["O", "2a", 0.2908, 0.2207, 0.3088], ["O", "2a", 0.3634, 0.1266, 0.8314], ["O", "2a", 0.3854, 0.9982, 0.3764], ["O", "2a", 0.434, 0.3152, 0.9904], ["O", "2a", 0.4785, 0.8002, 0.2072], ["O", "2a", 0.4942, 0.6908, 0.4988]], "relaxed_in": "r²SCAN", "starting_structure": "a measured one from the Crystallography Open Database"}, "values": {"stable_charges": null, "transition_levels": null, "formation_energy_with_fermi_level_at_valence_band_top_eV": null, "formation_energy_with_fermi_level_in_mid_gap_eV": null}, "ground_state": {"method": "r²SCAN", "program": "our DFT code", "energy_above_hull_meV_per_atom": 0, "magnetic_order": "none"}, "notes_on_the_results": {"notes": ["The band edges are HSE06's, by our DFT code, 6.3 eV apart. Aligned by the mean electrostatic potential, HSE06's valence-band top lies 0.81 eV below r²SCAN's, and its conduction-band bottom 0.16 eV above r²SCAN's, whose gap is 5.28 eV with the supercell's settings. Unless it is said below, a deep level stays put while those edges move, so its depth changes by that edge's shift.", "The defect's levels aren't settled, since at a charge of +2, +1, 0, −1 and −3 the whole cell rearranged. Started from the same rearrangement, the perfect supercell gains nothing that matters in PBEsol, so the rearrangement is the defect's own, and reaches too far for this cell.", "The study goes on without counting those runs of the defect, so none of the numbers below is settled. That leaves no calculated state at a charge of +2, 0, −1 and −3, though one there may be stable. It may lie far lower, so any formation energy below may be far too high, and any charge beyond those that were calculated is a guess. As the Fermi level rises through the gap, the defect's charge goes from +1 to 0. (+1/0) isn't settled: at a charge of 0, a state that holds its electron may be missing. It isn't known whether the defect can turn negative.", "At a charge of +1, one O atom nearby moves 2.9 Å, into the empty site, and then has 2 O at 1.37 to 1.67 Å.", "Formation energy, not settled: 9.12 eV with the Fermi level in mid-gap (5.99 eV at the valence-band top and 12.15 eV or less at the conduction-band bottom), under the conditions of growth that favour the defect most, with a chemical potential, counted from the element at 0 K, of −9.41 eV for Y, in equilibrium with O₂ gas at 1000 K and 1 bar, solid Cs₅P₃O₁₀ (structure by analogy) and solid CsYP₂O₇ from the Materials Project. Under the conditions that favour it least, it costs 5.76 eV more.", "At a charge of +3, +2, +1, 0, −1 and −3 at least one starting structure didn't settle, or rearranged the whole cell, and is left out. It didn't settle on every site, so a lower one may have been missed. At a charge of −1 or above, the vacancy's holes can bond the anions around it in many ways. So further starting structures brought those anions together, or moved one towards the empty site. The most promising new structures, if any, were also relaxed in r²SCAN, and count where it finds them clearly lower. A still lower one isn't ruled out. Not every starting structure settled in the search for a distortion that traps an electron at a charge of +1, so a lower state at a charge of 0 may have been missed.", "These further numbers aren't settled. States at a charge of +2, 0, −1 and −3 aren't counted, since the whole cell rearranged. If they are counted, then by r²SCAN's own states, at +2, +1, 0, −1 and −3, (+1/0) lies 0.17 eV inside the valence band, (0/−3) lies 1.39 eV above the valence-band top, the uncounted state at a charge of +2 misses being stable by 0.12 eV and the uncounted state at a charge of −1 misses being stable by 0.81 eV. A carrier in a wide orbital is counted from its band edge there, and moves with it from r²SCAN to HSE06. The energy of so spread a hole depends on the cell. At its one k-point, the perfect crystal's highest filled level lies 0.00 eV below the valence-band top. The formation energy in mid-gap is then 0.61 eV, under the conditions of growth that favour the defect most. At a charge of 0 the search for a trapped electron found one that is bound by 4.95 eV, but its level reached the gap's other edge, where this method can't follow it. The distortion that traps the electron costs 0.82 eV, so that its light would peak at 0.49 eV."], "on_the_method": {"known_error": "This sort of defect wasn't checked systematically, but donors' levels deeper than 0.1 eV were 0.4 eV from measured ones on average, and anion vacancies' 0.6 eV; formation energies were 0.5 eV off for Schottky and Frenkel pairs, nearly all in halides, and a like calculation of neutral oxygen vacancies was 0.8 eV off."}}, "run_times": {"this_property": ["Our DFT code, r²SCAN single point (56 atoms, 12 k-points): 16 s on 16 vCPUs (AMD EPYC).", "Our DFT code, HSE06 single point with band energies (56 atoms, 6 k-points, bands at 1 k-point): 6.7 min on 32 vCPUs (Intel Xeon).", "Our DFT code, r²SCAN single point with band energies (56 atoms, 3×3×3 k-mesh, bands at 4 k-points): 20 s on 16 vCPUs (AMD EPYC).", "Our DFT code, r²SCAN DFPT Γ-point phonons, permittivity and Born charges with their ground state (56 atoms, 12 k-points, further k-points of its own for the field's response): 5.5 min on 16 vCPUs (AMD EPYC).", "pydefect, finite-size charge corrections, 55 runs: 1 to 4 s each on 4 vCPUs, summing to 2.0 min.", "Its runs, timed or not, include those on the perfect crystal, and any on an element, but not those behind its hull of competing phases."]}}